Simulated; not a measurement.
{"formula": "C8H10N2O4", "space_group": "P-1", "property": "band gap", "method": {"name": "HSE06, without phonons or spin–orbit coupling, but for the values that name the coupling", "program": "dft", "known_error": "In our tests on crystals of molecules or rare-gas atoms, HSE06's gap was 2 to 4.6 eV narrower than our G₀W₀'s and 3.8 narrower than one measured band gap, though 0.3 above one edge of absorption."}, "notes": ["Coordinates of k are in the reciprocal axes of the conventional cell."], "values": {"band_gap_eV": 4.37, "gap_type": "indirect", "valence_top_at": "zone-boundary point k = (0, 0, 0.5)", "conduction_bottom_at": "zone-boundary point k = (0.5, 0.5, 0)", "least_direct_gap_eV": 4.44, "least_direct_gap_at": "zone-boundary point k = (0, 0, 0.5)", "band_gap_with_spin_orbit_eV": 4.37}, "structure": {"cell": {"a": 3.639, "b": 10.482, "c": 10.792, "alpha": 84.45, "beta": 89.34, "gamma": 84.74}, "sites": [["C", "2i", 0.0591, 0.3472, 0.2634], ["C", "2i", 0.0691, 0.2136, 0.2748], ["C", "2i", 0.0771, 0.8482, 0.6192], ["C", "2i", 0.0974, 0.5866, 0.64], ["C", "2i", 0.2295, 0.4128, 0.15], ["C", "2i", 0.2304, 0.6565, 0.5363], ["C", "2i", 0.2878, 0.0999, 0.8754], ["C", "2i", 0.3694, 0.1718, 0.7513], ["H", "2i", 0.0348, 0.5981, 0.1881], ["H", "2i", 0.0807, 0.9519, 0.6086], ["H", "2i", 0.1172, 0.4826, 0.6441], ["H", "2i", 0.1487, 0.0153, 0.8572], ["H", "2i", 0.1901, 0.1591, 0.202], ["H", "2i", 0.2129, 0.2302, 0.9938], ["H", "2i", 0.3214, 0.5839, 0.0584], ["H", "2i", 0.3506, 0.6105, 0.4576], ["H", "2i", 0.3607, 0.8506, 0.4053], ["H", "2i", 0.4454, 0.9356, 0.0827], ["O", "2i", 0.0643, 0.1722, 0.9545], ["O", "2i", 0.2671, 0.285, 0.7216], ["O", "2i", 0.4102, 0.3459, 0.0768], ["O", "2i", 0.4324, 0.9022, 0.3207], ["N", "2i", 0.193, 0.5402, 0.1338], ["N", "2i", 0.2213, 0.7846, 0.526]], "relaxed_in": "r²SCAN+rVV10", "starting_structure": "a measured one from the Crystallography Open Database"}, "ground_state": {"method": "r²SCAN+rVV10", "program": "dft", "energy_above_hull_meV_per_atom": 181, "band_gap_eV": 3.25, "magnetic_order": "none"}, "notes_on_the_results": {"notes": ["Spin–orbit coupling doesn't change the gap in r²SCAN on this structure, and so is taken not to change HSE06's.", "The remaining notes are on the crystal's structure and ground state.", "Another structure of this formula, in space group Pbca, made of separate C₄H₅O₂N molecules, lies 42 meV per atom below the crystal."]}, "run_times": {"this_property": ["HSE06 single point with band energies (48 atoms, 20 k-points, bands at 8 k-points): 22 s on 16 vCPUs (AMD EPYC).", "r²SCAN single point, 2 runs (48 atoms): 5 s (28 k-points) and 9 s (96 k-points) on 16 vCPUs (AMD EPYC).", "r²SCAN single point with band energies, 3 runs (48 atoms, 28 k-points): from 9 s (bands at 81 k-points) to 19 s (bands at 110 k-points) on 16 vCPUs, summing to 41 s.", "r²SCAN+SOC single point with band energies (48 atoms, 28 k-points, with a search for the band edges over many further k-points): 19 s on 16 vCPUs (AMD EPYC).", "Together these used 26 vCPU-minutes.", "Of these, the runs added for a study of the band edges with spin–orbit coupling (methods run: r²SCAN, r²SCAN+SOC) used 20 vCPU-minutes.", "A calculation may also rest on runs that weren't added for it."]}}